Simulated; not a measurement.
{"formula": "Co4Al13", "space_group": "C2/m", "property": "electric field gradients and quadrupole couplings", "method": {"name": "r²SCAN", "program": "dft", "known_error": "In our tests on 74 crystals, 83 quadrupole couplings of various elements lay typically 10% from the measured ones, and within 25% four times in five, though small ones can be far off."}, "notes": ["The gradients are for atoms at rest. Vzz is the tensor's principal value of largest size. A coupling is the size of eQVzz/h, for the isotope's tabulated quadrupole moment Q (Stone, IAEA, INDC(NDS)-0833, 2021). A site's number counts its element's sites in the structure's order.", "The remaining notes are on the crystal's structure and ground state.", "r²SCAN puts the magnetic metals Cr, Fe and Co too low in energy beside many of their compounds, so one that has been made can seem unstable, most of all where that element is among its competing phases."], "caution": "Some of these results are doubtful; see the notes after them.", "values": {"sites": {"Co1": {"Vzz_1e21_V_per_m2": -1.02, "asymmetry": 0.83, "isotope": "59Co", "quadrupole_coupling_size_MHz": 10.4, "highest_NQR_line_MHz": 2.05}, "Co2": {"Vzz_1e21_V_per_m2": 2.05, "asymmetry": 0.42, "isotope": "59Co", "quadrupole_coupling_size_MHz": 20.8, "highest_NQR_line_MHz": 4.37}, "Co3": {"Vzz_1e21_V_per_m2": -1.12, "asymmetry": 0.42, "isotope": "59Co", "quadrupole_coupling_size_MHz": 11.4, "highest_NQR_line_MHz": 2.39}, "Co4": {"Vzz_1e21_V_per_m2": 2.0, "asymmetry": 0.27, "isotope": "59Co", "quadrupole_coupling_size_MHz": 20.3, "highest_NQR_line_MHz": 4.32}, "Co5": {"Vzz_1e21_V_per_m2": 1.01, "asymmetry": 0.76, "isotope": "59Co", "quadrupole_coupling_size_MHz": 10.2, "highest_NQR_line_MHz": 2.06}, "Al1": {"Vzz_1e21_V_per_m2": -2.89, "asymmetry": 0.7, "Vzz_axis": "towards a neighbouring Co", "isotope": "27Al", "quadrupole_coupling_size_MHz": 10.3, "highest_NQR_line_MHz": 2.85}, "Al2": {"Vzz_1e21_V_per_m2": 3.83, "asymmetry": 0.67, "Vzz_axis": "at 85° to its shortest bond (to Co)", "isotope": "27Al", "quadrupole_coupling_size_MHz": 13.6, "highest_NQR_line_MHz": 3.79}, "Al3": {"Vzz_1e21_V_per_m2": -3.13, "asymmetry": 0.88, "Vzz_axis": "towards a neighbouring Co", "isotope": "27Al", "quadrupole_coupling_size_MHz": 11.1, "highest_NQR_line_MHz": 2.99}, "Al4": {"Vzz_1e21_V_per_m2": -6.95, "asymmetry": 0.14, "Vzz_axis": "along b (towards a neighbouring Co)", "isotope": "27Al", "quadrupole_coupling_size_MHz": 24.6, "highest_NQR_line_MHz": 7.37}, "Al5": {"Vzz_1e21_V_per_m2": 1.35, "asymmetry": 0.72, "Vzz_axis": "at 85° to its shortest bond (to Co)", "isotope": "27Al", "quadrupole_coupling_size_MHz": 4.78, "highest_NQR_line_MHz": 1.32}, "Al6": {"Vzz_1e21_V_per_m2": -5.26, "asymmetry": 0.29, "Vzz_axis": "along a (towards a neighbouring Co)", "isotope": "27Al", "quadrupole_coupling_size_MHz": 18.6, "highest_NQR_line_MHz": 5.5}, "Al7": {"Vzz_1e21_V_per_m2": -4.8, "asymmetry": 0.45, "Vzz_axis": "towards a neighbouring Co", "isotope": "27Al", "quadrupole_coupling_size_MHz": 17.0, "highest_NQR_line_MHz": 4.92}, "Al8": {"Vzz_1e21_V_per_m2": 2.18, "asymmetry": 0.97, "isotope": "27Al", "quadrupole_coupling_size_MHz": 7.72, "highest_NQR_line_MHz": 2.05}, "Al9": {"Vzz_1e21_V_per_m2": -1.56, "asymmetry": 0.52, "Vzz_axis": "along c (along its bonds to Al and Co)", "isotope": "27Al", "quadrupole_coupling_size_MHz": 5.54, "highest_NQR_line_MHz": 1.59}, "Al10": {"Vzz_1e21_V_per_m2": -2.41, "asymmetry": 0.95, "Vzz_axis": "towards a neighbouring Co", "isotope": "27Al", "quadrupole_coupling_size_MHz": 8.53, "highest_NQR_line_MHz": 2.27}, "Al11": {"Vzz_1e21_V_per_m2": 2.86, "asymmetry": 0.74, "Vzz_axis": "at 87° to its shortest bond (to Co)", "isotope": "27Al", "quadrupole_coupling_size_MHz": 10.1, "highest_NQR_line_MHz": 2.8}, "Al12": {"Vzz_1e21_V_per_m2": -2.77, "asymmetry": 0.19, "Vzz_axis": "at 16° to its shortest bond (to Co)", "isotope": "27Al", "quadrupole_coupling_size_MHz": 9.83, "highest_NQR_line_MHz": 2.93}, "Al13": {"Vzz_1e21_V_per_m2": -3.09, "asymmetry": 0.1, "Vzz_axis": "at 18° to its shortest bond (to Co)", "isotope": "27Al", "quadrupole_coupling_size_MHz": 10.9, "highest_NQR_line_MHz": 3.27}, "Al14": {"Vzz_1e21_V_per_m2": -2.44, "asymmetry": 0.44, "Vzz_axis": "at 18° to its shortest bond (to Co)", "isotope": "27Al", "quadrupole_coupling_size_MHz": 8.64, "highest_NQR_line_MHz": 2.5}, "Al15": {"Vzz_1e21_V_per_m2": -2.3, "asymmetry": 0.05, "Vzz_axis": "at 15° to its shortest bond (to Co)", "isotope": "27Al", "quadrupole_coupling_size_MHz": 8.16, "highest_NQR_line_MHz": 2.45}}}, "structure": {"cell": {"a": 15.029, "b": 8.127, "c": 12.293, "beta": 107.75}, "sites": [["Co", "4i", 0.0997, 0, 0.5179], ["Co", "4i", 0.102, 0, 0.8752], ["Co", "4i", 0.4092, 0, 0.5158], ["Co", "4i", 0.4169, 0, 0.1152], ["Co", "8j", 0.1775, 0.2771, 0.2212], ["Al", "2a", 0, 0, 0], ["Al", "4h", 0, 0.2502, 0.5], ["Al", "4i", 0.0252, 0, 0.6699], ["Al", "4i", 0.1683, 0, 0.2135], ["Al", "4i", 0.2094, 0, 0.7335], ["Al", "4i", 0.2558, 0, 0.524], ["Al", "4i", 0.2621, 0, 0.9775], ["Al", "4i", 0.4043, 0, 0.7106], ["Al", "4i", 0.4224, 0, 0.9181], ["Al", "4i", 0.4354, 0, 0.3267], ["Al", "8j", 0.0076, 0.2321, 0.1716], ["Al", "8j", 0.1299, 0.2134, 0.3901], ["Al", "8j", 0.1375, 0.2182, 0.0218], ["Al", "8j", 0.178, 0.2793, 0.832], ["Al", "8j", 0.1847, 0.2792, 0.6129]], "relaxed_in": "r²SCAN", "starting_structure": "a calculated one from the Alexandria database"}, "ground_state": {"method": "r²SCAN", "program": "dft", "energy_above_hull_meV_per_atom": 5, "magnetic_order": "none"}, "notes_on_the_results": {"notes": ["By Löwdin's projections, Al4's p orbital along the axis of Vzz holds 0.82 electrons, and the two across it 0.51 each on average; Al6's p orbital along the axis of Vzz holds 0.84 electrons, and the two across it 0.62 each on average; Al7's p orbital along the axis of Vzz holds 0.84 electrons, and the two across it 0.62 each on average. These counts move charge from anions to cations, so they compare only between sites with like neighbours, and to about 0.03 electron. In our tests such counts followed large changes of a gradient, but not always those of about 10%.", "At Co1, Co2, Co3, Co4 and Co5, a coarser mesh of k-points may change the gradient by up to a quarter, or by 0.04 × 10²¹ V/m² where it is small.", "Where the asymmetry is near 1, Vzz's sign and axis say little."]}, "run_times": {"this_property": ["r²SCAN single point with electric field gradients, 2 runs (51 atoms): 50 s (75 k-points) and 86 s (192 k-points) on 16 vCPUs (AMD EPYC).", "r²SCAN single point (51 atoms, 144 k-points): 1.7 min on 16 vCPUs (AMD EPYC).", "Together these used 64 vCPU-minutes."]}}